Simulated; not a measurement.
{"formula": "HgTl2Te", "space_group": "R-3m", "property": "spin–orbit splittings at the band edges", "method": {"name": "r²SCAN with spin–orbit coupling", "program": "dft", "known_error": "In our tests on 11 semiconductors with no atom heavier than tellurium, r²SCAN's split-off energies were typically 5% under the measured ones (in Carrier and Wei, arXiv:cond-mat/0403409), while its gaps are usually too narrow, and its spin splittings have had only one test against measurement (Sakano et al., arXiv:1205.3005)."}, "notes": ["The bands, and so the gap, were made self-consistent with spin–orbit coupling, with no atom moved.", "The remaining notes are on the crystal's structure and ground state.", "With spin–orbit coupling a gap in r²SCAN+rVV10 is usually too narrow, so it needn't be nearer the real one than the gap without."], "caution": "The crystal's structure or ground state is in some doubt; see the notes after the results.", "structure": {"cell": {"a": 5.029, "c": 17.582}, "sites": [["Hg", "3a", 0, 0, 0], ["Tl", "6c", 0, 0, 0.2537], ["Te", "3b", 0, 0, 0.5]], "relaxed_in": "r²SCAN+rVV10", "starting_structure": "a calculated one from the Alexandria database"}, "values": {"r²SCAN_gap_without_the_coupling_eV": 0.31, "r²SCAN_gap_with_the_coupling_eV": 0.0}, "ground_state": {"method": "r²SCAN+rVV10", "program": "dft", "energy_above_hull_meV_per_atom": 23, "magnetic_order": "none"}, "notes_on_the_results": {"notes": ["With the coupling any gap is under 0.05 eV in this functional, so there are no band edges to tell of.", "The remaining notes are on the crystal's structure and ground state.", "The crystal's relaxation began in space group C2/m with 4 atoms in the primitive cell, and ended within 0.03 Å of the higher symmetry of space group R-3m.", "In r²SCAN+rVV10, a gap as narrow as this crystal's is often half the real one, or less."]}, "run_times": {"this_property": ["r²SCAN single point, 2 runs (4 atoms): 6 s (75 k-points) and 11 s (300 k-points) on 4 vCPUs (Intel Xeon).", "r²SCAN single point with band energies, 4 runs (4 atoms, 180 k-points): from 8 s (bands at 34 k-points) to 14 s (bands at 241 k-points) on 4 vCPUs (Intel Xeon), summing to 42 s.", "r²SCAN+SOC single point with band energies (4 atoms, 108 k-points, with a search for the band edges over many further k-points): 17 s on 16 vCPUs (Intel Xeon).", "Together these used 8.5 vCPU-minutes."]}}